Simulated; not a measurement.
{"material": "amorphous SiO₂/largely crystalline HfO₂ with an oxide layer of Ge, at 3.6×10¹⁴ cations/cm²", "family": "thinner and thicker dipole layers between amorphous silica and largely crystalline hafnia", "design": {"dopant": "Ge", "codopant": null, "share": 50, "cations": 4}, "added_cations_1e14_per_cm2": {"Ge": 3.63}, "method": "Learned potentials made this structure. NEP89 quenched the two films, and PET-MAD relaxed them, and then, with every mass set to 25 u, melted the middle of the stack at 5000 K, held it at 3200 K for 4.5 ps, cooled it to 1400 K in 9 ps and then to 100 K, and relaxed it. r²SCAN at 500 eV (PAW, Γ point, dipole correction) then relaxed it for up to 12 steps, towards 0.12 eV/Å. Atoms tagged 0 stayed where the potentials put them, and those tagged 2 moved as one body. The undoped stacks' and crystalline oxides' values were calculated beforehand in the DFT code, with the same PAW files. A threshold shift is the vacuum step of a blank, which is the same stack with a layer of HfO₂, less this stack's. The blank's layer has as many cations as this one. What HSE06 adds to the blank is taken from a blank with eight. No cell was tested for whether bonds still join the silica to the hafnia.", "check_against_measurements": "At this dose the method failed its check. With La, Al and Y, mean shifts from the blank were 0.165 V off, where predicting no shift gives 0.166, though the three came out in the measured order. From the stack with no layer, which wasn't the check's zero, they were 0.05 V off. The measured values were interpolated or scaled from other doses, and the other elements and quantities are unchecked at this one. No measured shift was compared for Ge.", "limits": "There is no silicon channel, gate metal or fixed charge, and the layer was put at the interface by hand. The potentials have no explicit long-range electrostatics. PET-MAD's energies favour large dipoles more than r²SCAN's do, so it probably exaggerates differences between layers. The slab's free faces can set its gap. The melt's height is fixed by an assumed volume for each oxide, which the added thickness mostly repeats.", "note": "This is one small glass. Its step scatters from glass to glass by 0.6 to 1.2 V, depending on the layer, so only the mean of many is a prediction. A state's shares are as the DFT code divides it among the atoms, and another division would give other shares.", "zero_of_the_shifts": "The blank only adds HfO₂ to HfO₂, which should shift nothing, yet its vacuum step lies 0.21 ± 0.05 V from that of the stack with no layer, for an unknown cause. So the zero of these shifts is unsure by about that much, and those from the blank were mostly more negative than the measured ones.", "threshold_shift_of_all_cells_V": {"mean": 0.013, "standard_error": 0.075, "cells": 125, "mean_from_the_stack_with_no_layer": 0.232}, "r2SCAN": {"vacuum_step_hafnia_less_silica_eV": -3.317, "slab_gap_eV": 2.229, "highest_filled_state_shares": {"O": 0.94, "Si": 0.05, "Hf": 0.0, "Ge": 0.0}, "lowest_empty_state_shares": {"O": 0.47, "Si": 0.0, "Hf": 0.5, "Ge": 0.02}, "threshold_shift_V": 1.479, "largest_force_left_eV_per_angstrom": 0.119, "dopants": {"Ge": {"effective_coordination_number": 3.87, "oxygen_bond_angstrom": 1.762, "share_of_its_oxygens_on_Si": 0.38, "share_of_its_oxygens_on_Hf": 0.46}}, "Si_O_Si_bridges": 44, "oxygens_on_one_Si": 9, "O_O_bonds": 0}, "structure_from_the_learned_potentials": {"cell_angstrom": [10.5, 10.5, 28.0], "elements": "O Si Si O O Si Si O O Si O O O O O O Si Si O O O O O Si O O O O O Si O O Si Si Si O O O O O Si O Si O O Si O Si O O O O O O Si Si Si O Si O Si O O O O O Si Si Si O O O O O O O Hf O O Hf Hf O Hf O Hf O O Hf O O O Hf O O Hf O Hf O O Hf O O O O Hf O O O Hf Hf O O O Hf O Hf O Hf O O O Hf O Hf O Hf O O O Hf O O Hf O O Hf O Hf O O O Hf O O O Ge O O Ge O Ge O O Ge O O", "tags": "011101101001001000001100111100000101100011010011010001100011010011011000122121121211212112122221111211222212211222212111211221121211122122112122111111111111", "positions_angstrom": [[3.617, 1.126, 7.477], [1.342, 1.397, 10.855], [10.103, 3.576, 12.018], [7.892, 0.991, 10.314], [2.63, 7.328, 5.65], [6.986, 6.353, 11.993], [3.964, 0.01, 14.094], [6.095, 4.151, 5.887], [7.636, 7.38, 13.078], [1.507, 3.139, 6.273], [9.418, 0.23, 6.104], [1.993, 8.336, 10.077], [2.141, 4.634, 6.034], [0.182, 6.115, 6.096], [6.284, 3.029, 10.232], [10.441, 2.784, 5.94], [6.279, 2.517, 6.077], [1.749, 6.162, 6.426], [7.219, 9.412, 6.956], [8.988, 1.961, 8.027], [4.201, 8.965, 10.677], [0.872, 2.553, 11.944], [2.459, 2.173, 5.376], [8.832, 9.543, 7.056], [6.608, 4.999, 12.825], [6.784, 9.488, 18.999], [8.04, 6.044, 10.816], [2.027, 8.147, 12.563], [9.32, 8.074, 6.66], [2.61, 7.685, 8.746], [4.846, 8.746, 6.417], [6.202, 2.205, 7.676], [6.778, 5.261, 6.878], [8.719, 7.479, 14.299], [9.443, 6.507, 7.032], [0.025, 1.288, 9.942], [8.643, 2.905, 11.805], [1.699, 2.822, 7.868], [9.465, 6.393, 8.663], [7.808, 2.2, 5.626], [0.795, 7.142, 12.528], [5.665, 6.887, 11.237], [3.26, 8.761, 6.193], [10.236, 7.441, 13.733], [5.09, 1.649, 5.361], [9.194, 1.832, 6.402], [2.67, 1.829, 10.001], [2.73, 9.185, 11.462], [9.324, 9.931, 8.555], [10.205, 4.617, 10.762], [3.969, 6.852, 9.059], [2.619, 8.9, 7.671], [6.53, 4.688, 8.377], [1.678, 10.473, 11.444], [7.312, 2.24, 11.207], [3.077, 2.262, 8.504], [6.088, 8.315, 7.323], [6.265, 6.781, 6.833], [9.564, 6.051, 10.275], [3.888, 4.314, 12.606], [3.602, 1.123, 5.846], [6.27, 2.205, 12.515], [8.343, 5.433, 6.533], [1.749, 6.509, 8.034], [8.52, 8.823, 15.218], [1.474, 5.658, 12.821], [5.746, 3.326, 8.754], [9.154, 0.895, 9.247], [4.97, 7.73, 10.04], [5.972, 8.356, 8.956], [3.092, 10.142, 5.343], [4.138, 3.494, 8.604], [1.428, 7.89, 16.942], [0.276, 7.88, 20.633], [0.325, 9.632, 22.588], [5.592, 0.245, 14.474], [1.691, 9.63, 21.113], [3.263, 5.943, 15.116], [4.926, 1.64, 16.765], [6.94, 2.623, 21.132], [7.701, 6.097, 17.094], [5.528, 0.878, 20.643], [8.061, 9.296, 17.066], [6.487, 2.66, 18.935], [9.531, 4.374, 22.224], [0.807, 5.14, 16.537], [8.384, 9.628, 22.653], [0.216, 4.223, 18.405], [3.289, 1.461, 14.394], [8.051, 4.373, 20.845], [7.606, 2.354, 15.36], [6.94, 6.124, 21.131], [3.126, 9.628, 22.648], [8.385, 6.127, 22.653], [1.69, 2.629, 21.111], [1.546, 9.64, 18.997], [5.268, 7.846, 18.523], [3.566, 4.082, 17.296], [4.305, 9.828, 18.387], [6.943, 9.625, 21.127], [6.569, 7.832, 16.966], [1.979, 0.989, 17.001], [5.57, 2.623, 22.604], [5.524, 4.373, 20.645], [1.69, 6.13, 21.113], [2.806, 7.88, 20.829], [8.842, 4.698, 18.032], [8.054, 7.875, 20.84], [9.53, 7.876, 22.223], [5.235, 4.474, 18.522], [6.566, 6.125, 18.976], [5.525, 7.869, 20.645], [8.384, 2.623, 22.657], [9.532, 0.877, 22.222], [5.57, 6.122, 22.604], [0.251, 8.017, 18.519], [0.274, 4.379, 20.632], [5.763, 0.722, 18.505], [10.414, 7.104, 11.161], [10.06, 2.99, 16.367], [0.327, 2.629, 22.589], [3.103, 2.409, 16.07], [8.961, 7.52, 17.902], [4.273, 4.377, 22.226], [5.569, 9.626, 22.594], [2.722, 6.108, 17.043], [1.206, 6.072, 18.883], [2.808, 0.878, 20.827], [3.332, 9.584, 15.251], [4.273, 7.876, 22.226], [4.056, 6.098, 18.742], [7.374, 0.731, 17.274], [0.488, 0.978, 18.51], [2.804, 4.382, 20.829], [0.326, 6.127, 22.59], [2.777, 9.436, 17.054], [0.279, 0.883, 20.631], [4.274, 0.876, 22.224], [9.823, 9.902, 17.874], [9.468, 2.278, 18.637], [8.057, 0.876, 20.837], [8.042, 2.824, 17.269], [3.127, 2.629, 22.64], [3.127, 6.13, 22.645], [6.532, 4.395, 16.985], [5.479, 3.71, 13.056], [3.728, 9.962, 12.666], [5.128, 3.251, 14.735], [2.769, 5.005, 13.755], [9.959, 4.13, 13.598], [6.004, 1.757, 15.207], [3.907, 7.754, 17.046], [1.939, 3.64, 14.734], [0.229, 4.066, 15.161], [8.498, 6.193, 15.298], [1.508, 2.73, 18.981]]}, "structure_after_r2SCAN": {"cell_angstrom": [10.5, 10.5, 28.0], "elements": "O Si Si O O Si Si O O Si O O O O O O Si Si O O O O O Si O O O O O Si O O Si Si Si O O O O O Si O Si O O Si O Si O O O O O O Si Si Si O Si O Si O O O O O Si Si Si O O O O O O O Hf O O Hf Hf O Hf O Hf O O Hf O O O Hf O O Hf O Hf O O Hf O O O O Hf O O O Hf Hf O O O Hf O Hf O Hf O O O Hf O Hf O Hf O O O Hf O O Hf O O Hf O Hf O O O Hf O O O Ge O O Ge O Ge O O Ge O O", "tags": "011101101001001000001100111100000101100011010011010001100011010011011000122121121211212112122221111211222212211222212111211221121211122122112122111111111111", "positions_angstrom": [[3.617, 1.126, 7.477], [1.353, 1.336, 10.83], [10.113, 3.494, 11.905], [7.869, 0.919, 10.262], [2.63, 7.328, 5.65], [6.978, 6.278, 11.907], [4.07, -0.192, 13.951], [6.095, 4.151, 5.887], [7.706, 7.275, 12.966], [1.507, 3.139, 6.273], [9.418, 0.23, 6.104], [1.901, 8.282, 10.054], [2.141, 4.634, 6.034], [0.182, 6.115, 6.096], [6.272, 3.014, 10.244], [10.441, 2.784, 5.94], [6.279, 2.517, 6.077], [1.749, 6.162, 6.426], [7.219, 9.412, 6.956], [8.988, 1.961, 8.027], [4.118, 8.98, 10.496], [0.9, 2.502, 11.918], [2.459, 2.173, 5.376], [8.832, 9.543, 7.056], [6.556, 4.954, 12.772], [6.789, 9.218, 18.789], [8.018, 5.889, 10.754], [2.06, 8.028, 12.494], [9.32, 8.074, 6.66], [2.61, 7.685, 8.746], [4.846, 8.746, 6.417], [6.202, 2.205, 7.676], [6.778, 5.261, 6.878], [8.794, 7.307, 14.166], [9.443, 6.507, 7.032], [0.013, 1.257, 9.955], [8.65, 2.84, 11.718], [1.699, 2.822, 7.868], [9.465, 6.393, 8.663], [7.808, 2.2, 5.626], [0.839, 7.015, 12.439], [5.666, 6.916, 11.222], [3.26, 8.761, 6.193], [10.332, 7.274, 13.695], [5.09, 1.649, 5.361], [9.194, 1.832, 6.402], [2.676, 1.772, 9.987], [2.69, 9.11, 11.377], [9.324, 9.931, 8.555], [10.222, 4.529, 10.657], [3.969, 6.852, 9.059], [2.619, 8.9, 7.671], [6.53, 4.688, 8.377], [1.67, 10.421, 11.458], [7.318, 2.163, 11.146], [3.077, 2.262, 8.504], [6.088, 8.315, 7.323], [6.265, 6.781, 6.833], [9.549, 5.964, 10.227], [3.89, 4.114, 12.407], [3.602, 1.123, 5.846], [6.31, 2.09, 12.478], [8.343, 5.433, 6.533], [1.749, 6.509, 8.034], [8.576, 8.649, 15.074], [1.507, 5.51, 12.653], [5.746, 3.326, 8.754], [9.156, 0.883, 9.225], [4.963, 7.735, 10.01], [5.972, 8.356, 8.956], [3.092, 10.142, 5.343], [4.138, 3.494, 8.604], [1.448, 7.617, 16.722], [0.282, 7.595, 20.408], [0.331, 9.346, 22.363], [5.688, 0.053, 14.308], [1.697, 9.344, 20.888], [3.308, 5.672, 14.937], [4.973, 1.448, 16.57], [6.946, 2.337, 20.907], [7.732, 5.844, 16.898], [5.535, 0.592, 20.418], [8.078, 9.049, 16.898], [6.517, 2.398, 18.738], [9.538, 4.088, 21.999], [0.838, 4.897, 16.355], [8.39, 9.342, 22.428], [0.246, 3.939, 18.193], [3.396, 1.257, 14.25], [8.057, 4.087, 20.62], [7.647, 2.133, 15.186], [6.946, 5.838, 20.906], [3.133, 9.342, 22.423], [8.392, 5.842, 22.428], [1.697, 2.343, 20.886], [1.568, 9.359, 18.787], [5.288, 7.586, 18.295], [3.575, 3.821, 17.13], [4.332, 9.571, 18.158], [6.949, 9.339, 20.902], [6.587, 7.567, 16.75], [2.004, 0.706, 16.792], [5.576, 2.338, 22.379], [5.53, 4.087, 20.42], [1.696, 5.844, 20.888], [2.812, 7.594, 20.604], [8.884, 4.436, 17.818], [8.06, 7.589, 20.615], [9.536, 7.59, 21.998], [5.269, 4.201, 18.3], [6.592, 5.852, 18.771], [5.532, 7.583, 20.42], [8.39, 2.337, 22.432], [9.538, 0.591, 21.997], [5.577, 5.836, 22.379], [0.275, 7.738, 18.287], [0.28, 4.093, 20.407], [5.78, 0.47, 18.269], [10.372, 7.007, 11.144], [10.134, 2.723, 16.191], [0.333, 2.343, 22.364], [3.104, 2.172, 15.904], [8.956, 7.271, 17.757], [4.279, 4.091, 22.001], [5.575, 9.34, 22.37], [2.752, 5.841, 16.843], [1.233, 5.802, 18.686], [2.814, 0.592, 20.602], [3.472, 9.364, 15.102], [4.279, 7.59, 22.001], [4.097, 5.834, 18.534], [7.419, 0.482, 17.107], [0.508, 0.698, 18.275], [2.81, 4.096, 20.604], [0.332, 5.842, 22.365], [2.796, 9.168, 16.843], [0.285, 0.597, 20.406], [4.28, 0.59, 21.999], [9.874, 9.625, 17.633], [9.507, 2.014, 18.443], [8.063, 0.59, 20.612], [8.076, 2.568, 17.077], [3.134, 2.343, 22.415], [3.133, 5.845, 22.42], [6.567, 4.143, 16.782], [5.489, 3.611, 12.913], [3.776, 9.791, 12.542], [5.142, 3.129, 14.591], [2.77, 4.783, 13.56], [9.951, 4.06, 13.486], [6.025, 1.618, 14.959], [3.922, 7.487, 16.846], [1.964, 3.399, 14.532], [0.27, 3.837, 14.989], [8.557, 6.01, 15.141], [1.547, 2.44, 18.766]]}, "run_times": ["melt and quench of 2 cells with the learned potential PET-MAD, 64 runs (156 atoms): 2,518 to 5,607 s each on 4 vCPUs (AMD EPYC, Intel Xeon).", "r²SCAN relaxation, 128 runs (156 atoms): 89 to 1,239 s each on 16 vCPUs (AMD EPYC, Intel Xeon).", "HSE06 single point, 3 runs (156 atoms): 444 to 1,556 s each on 16 vCPUs (AMD EPYC, Intel Xeon)."]}